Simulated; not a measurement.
{"formula": "CaPdF6", "space_group": "R-3", "property": "phonon spectrum", "method": {"name": "harmonic phonons by finite displacements in r²SCAN", "program": "The DFT code for the forces and phonopy 4.13 for the interpolation, with our own scripts for the force constants and sums", "known_error": "In our tests of r²SCAN on insulators without moments, the highest optical frequency at Γ, without any longitudinal shift, was typically 1.3% from the measured one (91 crystals) and the entropy at 298 K 1.2% (62), with nine in ten within about 6 and 4%, but one soft polar mode was 30% too low."}, "notes": ["The force constants are from frozen waves at 8 distinct wavevectors, on a superlattice that is at least 15 Å across.", "The LO–TO splitting is from Born charges and ε∞ found by perturbation theory with r²SCAN.", "The optical frequencies at Γ are without the shift of the longitudinal modes.", "The sums over the modes are given whether or not the crystal survives to each temperature, and leave out anharmonicity and thermal expansion.", "An instability between the calculated wavevectors could be missed, as could a weak one to a uniform strain.", "The Debye temperature is that of a Debye spectrum with the same mean frequency, and can lie far from the usual one, which rests on the sound waves.", "The dispersion's lines are in the reciprocal axes of the conventional cell, and run from Γ up to the wave that doubles the primitive cell. A point with * is interpolated, which is least sure for the lowest branches, and can make a real mode imaginary. At ζ = 0 the longitudinal modes have their shift for that direction.", "Wavevectors q are in the reciprocal axes of the conventional cell.", "The remaining notes are on the crystal's structure and ground state.", "In our tests on compounds of Rh, Ir, Pd, Pt or Au with oxygen or a halogen, the gap in r²SCAN was typically 30 to 50% narrower than HSE06's, which may itself be too wide."], "values": {"has_imaginary_modes": false, "highest_frequency_cm-1": 662, "optical_frequencies_at_gamma_cm-1": [112, 112, 176, 183, 183, 183, 230, 230, 239, 251, 251, 275, 309, 324, 324, 563, 563, 578, 578, 587, 593], "highest_longitudinal_frequency_at_gamma_cm-1": 662, "frequencies_at_zone_boundary_cm-1": {"q = (0, 1/2, 1)": [39, 53, 66, 83, 100, 148, 174, 186, 194, 216, 236, 245, 251, 262, 279, 308, 327, 334, 563, 580, 586, 588, 590, 607], "q = (1/2, 0, 1/2)": [57, 61, 75, 92, 100, 107, 167, 185, 216, 225, 241, 266, 270, 281, 282, 305, 312, 321, 562, 564, 586, 589, 596, 640], "q = (0, 0, 3/2)": [63, 63, 88, 88, 94, 115, 173, 173, 204, 232, 232, 272, 277, 277, 287, 307, 307, 325, 562, 562, 585, 585, 598, 659]}, "dispersion_cm-1": {"(ζ, 0, 0)": {"ζ = 0": [0, 0, 0, 112, 112, 176, 183, 183, 203, 230, 239, 241, 251, 251, 275, 309, 324, 347, 563, 563, 578, 587, 593, 650], "ζ = 3/8*": [43, 62, 72, 86, 100, 118, 179, 184, 211, 226, 240, 242, 265, 280, 288, 296, 320, 328, 562, 563, 585, 588, 595, 637], "ζ = 3/4": [42, 63, 71, 91, 107, 117, 172, 187, 203, 227, 237, 249, 274, 277, 293, 297, 310, 328, 563, 564, 585, 591, 596, 640], "ζ = 9/8*": [47, 60, 75, 93, 99, 125, 175, 180, 208, 228, 234, 261, 264, 276, 285, 303, 318, 330, 562, 562, 585, 585, 598, 651], "ζ = 3/2": [39, 53, 66, 83, 100, 148, 174, 186, 194, 216, 236, 245, 251, 262, 279, 308, 327, 334, 563, 580, 586, 588, 590, 607]}, "(ζ, ζ, 0)": {"ζ = 0": [0, 0, 0, 112, 112, 176, 183, 183, 203, 230, 239, 241, 251, 251, 275, 309, 324, 347, 563, 563, 578, 587, 593, 650], "ζ = 1/6*": [33, 54, 66, 88, 101, 131, 183, 186, 209, 228, 235, 241, 264, 275, 285, 299, 321, 331, 560, 564, 584, 588, 595, 640], "ζ = 1/4": [42, 65, 68, 97, 100, 109, 180, 184, 207, 231, 236, 242, 275, 278, 283, 299, 318, 326, 563, 566, 585, 590, 596, 633], "ζ = 1/3*": [49, 58, 63, 96, 102, 114, 174, 187, 205, 230, 239, 241, 265, 271, 285, 297, 324, 329, 563, 568, 585, 592, 598, 621], "ζ = 1/2": [39, 53, 66, 83, 100, 148, 174, 186, 194, 216, 236, 245, 251, 262, 279, 308, 327, 334, 563, 580, 586, 588, 590, 607]}, "(0, 0, ζ)": {"ζ = 0": [0, 0, 0, 112, 112, 176, 183, 183, 208, 230, 230, 239, 251, 251, 277, 324, 324, 348, 563, 563, 578, 578, 593, 662], "ζ = 3/8*": [25, 25, 35, 108, 108, 161, 183, 183, 215, 230, 230, 244, 254, 254, 277, 323, 323, 345, 561, 561, 581, 581, 594, 661], "ζ = 3/4*": [46, 46, 65, 98, 98, 140, 180, 180, 214, 230, 230, 261, 263, 263, 277, 318, 318, 338, 559, 559, 584, 584, 596, 660], "ζ = 9/8*": [59, 59, 86, 90, 90, 122, 176, 176, 207, 231, 231, 272, 272, 272, 281, 311, 311, 330, 561, 561, 585, 585, 598, 659], "ζ = 3/2": [63, 63, 88, 88, 94, 115, 173, 173, 204, 232, 232, 272, 277, 277, 287, 307, 307, 325, 562, 562, 585, 585, 598, 659]}}, "density_of_states": {"bin_width_cm-1": 40, "percent_of_modes": [2, 11, 10, 2, 9, 11, 14, 9, 7, 0, 0, 0, 0, 0, 20, 3, 1]}, "mean_frequency_cm-1": 294, "mean_frequency_by_element_cm-1": {"Ca": 214, "Pd": 279, "F": 310}, "debye_temperature_of_the_mean_frequency_K": 565, "widest_gap_cm-1": 211, "branch_groups": [{"branches": 18, "range_cm-1": [0, 348], "kinetic_energy_percent": {"F": 72, "Ca": 16, "Pd": 12}}, {"branches": 6, "range_cm-1": [559, 662], "kinetic_energy_percent": {"F": 85, "Pd": 15}}], "zero_point_energy_meV_per_atom": 54.7, "vibrational_free_energy_meV_per_atom": {"50 K": 54, "100 K": 51, "200 K": 38, "298 K": 16, "600 K": -89, "1000 K": -285}, "vibrational_entropy_J_per_K_mol_atoms": {"50 K": 2.9, "100 K": 7.9, "200 K": 17.5, "298 K": 25.0, "600 K": 40.6, "1000 K": 52.9}, "isochoric_heat_capacity_J_per_K_mol_atoms": {"50 K": 4.7, "100 K": 10.3, "200 K": 17.2, "298 K": 20.5, "600 K": 23.6, "1000 K": 24.4}, "isochoric_specific_heat_at_298_K_J_per_g_K": 0.628, "mean_on_site_force_constant_N_per_m": {"Ca": 129, "Pd": 807, "F": 148}, "rms_displacement_along_one_axis_at_298_K_Å": {"Ca": 0.129, "Pd": 0.11, "F": 0.156}, "rms_displacement_along_one_axis_at_0_K_Å": {"Ca": 0.054, "Pd": 0.038, "F": 0.07}, "rms_displacement_by_axis_at_298_K_Å": {"Ca": {"c": 0.117, "perpendicular to c": 0.135}, "Pd": {"c": 0.1, "perpendicular to c": 0.115}, "F": {"c": 0.157, "perpendicular to c": 0.156}}}, "structure": {"cell": {"a": 5.184, "c": 14.659}, "sites": [["Ca", "3a", 0, 0, 0], ["Pd", "3b", 0, 0, 0.5], ["F", "18f", 0.0373, 0.3653, 0.2432]], "relaxed_in": "r²SCAN", "starting_structure": "a measured one from the Crystallography Open Database"}, "ground_state": {"method": "r²SCAN", "program": "dft", "energy_above_hull_meV_per_atom": 0, "magnetic_order": "none"}, "notes_on_the_results": {"notes": ["The zone's boundary is listed only where a wave doubles the cell. The softest mode there has 43% of its kinetic energy on Pd, 42% on F and 16% on Ca, and moves the atoms mostly perpendicular to c."]}, "run_times": {"this_property": ["r²SCAN single point, 11 runs (8 atoms, 256 k-points): 11 to 28 s each on 4 vCPUs (AMD EPYC), summing to 4.4 min.", "r²SCAN single point, 80 runs: from 8 s (16 atoms, 128 k-points) to 37 s (32 atoms, 64 k-points) on 16 vCPUs, summing to 28 min.", "r²SCAN DFPT permittivity and Born charges with their ground state (8 atoms, 162 k-points, further k-points of its own for the field's response): 5 s on 16 vCPUs (AMD EPYC).", "phonopy, phonon spectrum and thermal properties from given force constants (8 atoms): 4 s on 4 vCPUs (AMD EPYC).", "phonopy, phonon density of states from given force constants (8 atoms): 3 s on 4 vCPUs (AMD EPYC).", "phonopy, phonon dispersion from given force constants (8 atoms): 2 s on 4 vCPUs (AMD EPYC).", "Together these used 7.8 vCPU-hours."]}}